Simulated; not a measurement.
{"formula": "LiCuF5", "space_group": "C2/c", "property": "Bader charges", "method": {"name": "r²SCAN, with Bader's analysis of the density", "program": "our DFT code", "known_error": "In our tests on over 100 crystals, our DFT code's and VASP's mean charges of an element differed by 0.01 e in the median, and by about 0.3 e at most, in perchlorates, where our DFT code's match a calculation with all the electrons."}, "notes": ["A Bader charge is not an oxidation state: in a salt it's usually smaller, and in an alloy it also counts how the atoms share the space.", "Our own script averages the atoms' charges, and gives any maximum of the density on a bond between two like atoms of a non-metal or metalloid to those atoms.", "The remaining notes are on the crystal's structure and ground state.", "r²SCAN can choose the wrong magnetic order, or give one to a crystal that really has none."], "caution": "The crystal's structure or ground state is in some doubt; see the notes after the results.", "values": {"mean_charges_e": {"Li": 0.92, "Cu": 1.85, "F": -0.55}, "mean_basin_volumes_Å3": {"Li": 3.2, "Cu": 6.3, "F": 15.2}}, "structure": {"cell": {"a": 7.254, "b": 7.341, "c": 7.231, "beta": 117.02}, "sites": [["Li", "4e", 0, 0.1084, 0.25], ["Cu", "4c", 0.25, 0.25, 0], ["F", "4e", 0, 0.7144, 0.25], ["F", "8f", 0.1157, 0.2886, 0.1471], ["F", "8f", 0.1923, 0.0154, 0.99]], "relaxed_in": "r²SCAN", "starting_structure": "a calculated one from the Alexandria database"}, "ground_state": {"method": "r²SCAN", "program": "our DFT code", "energy_above_hull_meV_per_atom": 68, "magnetic_order": "antiferromagnetic"}, "notes_on_the_results": {"notes": ["The remaining notes are on the crystal's structure and ground state.", "Without a U, the gap in r²SCAN of a compound with moments on an open d shell can be several times too narrow."]}, "run_times": {"this_property": ["Our DFT code, r²SCAN single point with Bader charges (14 atoms, 243 k-points, spin-polarised): 54 s on 16 vCPUs (Intel Xeon)."]}}